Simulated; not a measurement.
{"fragment": "CH2C", "formula": "C2H2", "face": "Rh(100)", "about": "Part of a network of reactions for the thermal atomic layer deposition of Rh on itself. The slab was cut from the crystal at rev-vdW-DF2's lattice (a = 3.811 Å), and is 7.6 Å thick, with its lowest 60% of atoms held. In rev-vdW-DF2 its surface energy is 14% above that of the lowest face that was tried, (111). In rev-vdW-DF2's tests of this slab with Cl, CO and an adatom, a finer k-mesh than the energies' moved an energy of adsorption by up to 0.01 eV (0.6%), a wider cell (where the site was the same) by 0.007 eV (0.4%), and more held layers by 0.02 eV (1.1%), where the percentages are of those energies' mean size.", "method": "Plane-wave PAW DFT. rev-vdW-DF2 made the structures and vibrations, from starts that learned potentials proposed, and r²SCAN+rVV10, optB88-vdW and RPBE are single points on those structures. optB88-vdW is close kin to rev-vdW-DF2, so their agreement shows little, and RPBE has no dispersion, so it binds large fragments too weakly. A star marks what is adsorbed. Each fragment is alone in its cell on a clean face, where a film that grows is crowded and rough. Energies are electronic, with no zero-point energy unless they say so. The slab is Rh80, with its lowest 48 atoms held, in a cell of 1.16 nm² by 22.5 Å, with a dipole correction. Its k-mesh is 2×2 shifted for structures and 3×3 for energies, which are extrapolated from a Gaussian smearing of 0.2 eV. Each energy had a search for lower electronic states. rev-vdW-DF2's also tested for a magnet, and the other methods have spin only where it found one. Free molecules and solids were relaxed in rev-vdW-DF2 too, in cells and meshes of their own, and each method has one cutoff for them and the slab. Atoms count as bonded within 1.22 times the sum of their covalent radii plus 0.1 Å, and hollows of different stacking aren't told apart. Wavenumbers are with the slab held still, so by the reduced mass the stretch of a bond to one of its atoms is too low, by up to about half where that atom is much the lighter.", "search": "The learned potential PET-MAD relaxed 40 starts, which were made by docking it at random sites. It then tried 16 changes to the lowest. Another learned potential relaxed 96 more starts. DFT relaxed 2 of the proposed structures.", "known_errors": ["Against 9 binding energies of H, O and small molecules on Ru, Rh and Ir, derived from measurements, the mean absolute error was 0.33 eV (29% of the mean size) in rev-vdW-DF2, 0.49 (43%) in r²SCAN+rVV10, 0.33 (29%) in optB88-vdW and 0.29 (25%) in RPBE. In rev-vdW-DF2, all of them were too strong. RPBE's error is mostly that of NH₃ and two alkanes, which it binds too weakly or not at all. In rev-vdW-DF2, 7 differences between them of over 0.2 eV (0.61 on average) were 25% off, and 100% had the right sign. So rev-vdW-DF2 missed our pass mark (0.2 eV and 25%, with differences under 50% off and 85% right in sign). Trends between faces are barely tested. No measured case had a halogen, a precursor or a large ligand, or was on Mo or a compound.", "A random 75 early fragments were searched again, about three times as hard and from another seed. In rev-vdW-DF2 that found a state over 0.1 eV lower (3% of a mean formation energy) in 6 of them, by at most 0.8 eV. The larger ones among them had had about 50 to 65 starts on PET-MAD, where later ones have 112."], "formation_energy_eV": {"reaction": "2 CH4(g) → CH2C* + 3 H2(g)", "rev-vdW-DF2": 1.41, "r²SCAN+rVV10": 1.49, "optB88-vdW": 1.5, "RPBE": 2.18, "range": "0.77 eV, 47% of their mean size (0.09 eV without RPBE)", "signs": "agree"}, "in_rev-vdW-DF2": {"bonded": "C to 4 Rh; C to 1 Rh", "bonds_to_the_slab_Å": {"C1–Rh(s)": [2.09, 2.12, 2.12, 2.13], "C2–Rh(s)": [2.2]}, "own_bonds_Å": {"C1–C2": 1.42, "C2–H3": 1.1, "C2–H4": 1.1}, "bader_charge_e": -0.39, "bader_charges_e": {"C1": -0.41, "C2": -0.09, "H3": 0.06, "H4": 0.06}, "work_function_eV": {"clean": 5.37, "with_it": 5.14}, "d_band_centre_of_the_bonded_atoms_when_clean_eV": -1.69, "largest_move_of_a_slab_atom_Å": 0.12, "wavenumbers_cm-1": "163 257 288 353 405 573 871 947 1188 1406 2969 3045", "structure_Å": "C1 0.00 0.00 0.99; C2 0.65 -0.66 2.07; H3 0.14 -1.46 2.62; H4 1.45 -0.15 2.62; Rh(s) -1.33 1.33 0.08; Rh(s) -1.34 -1.34 0.03; Rh(s) 1.34 1.34 0.03; Rh(s) 1.37 -1.37 0.12"}, "run_times": ["a search for a fragment's poses with the learned potential PET-MAD (84 atoms): 254 s on 16 vCPUs (Intel Xeon).", "relaxations with a learned potential, and not DFT (84 atoms): 14 s on one shared H100.", "rev-vdW-DF2 relaxation of a slab, 3 runs (80 to 84 atoms): 67 to 148 s each on 16 vCPUs (AMD EPYC, Intel Xeon).", "rev-vdW-DF2 single point on a slab, with a search for lower electronic states, 3 runs (80 to 84 atoms): 26 to 648 s each on 16 vCPUs (AMD EPYC, Intel Xeon).", "r²SCAN+rVV10 single point on a slab, with a search for lower electronic states, 2 runs (80 to 84 atoms): 309 to 416 s each on 16 vCPUs (AMD EPYC, Intel Xeon).", "optB88-vdW single point on a slab, with a search for lower electronic states, 2 runs (80 to 84 atoms): 98 to 144 s each on 16 vCPUs (Intel Xeon).", "RPBE single point on a slab, with a search for lower electronic states, 2 runs (80 to 84 atoms): 41 to 44 s each on 16 vCPUs (AMD EPYC, Intel Xeon).", "rev-vdW-DF2 force constants of an adsorbate by finite differences in the DFT code (84 atoms): 749 s on 16 vCPUs (Intel Xeon)."]}